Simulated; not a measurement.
{"formula": "ErYCu2O2S2", "space_group": "P4mm", "property": "effective masses", "method": {"name": "r²SCAN without spin–orbit coupling or phonons, as the bare bands' conductivity masses, averaged over each edge's carriers at 300 K", "program": "Our DFT code and BoltzTraP2 26.3.1", "known_error": "We have no test with 4f electrons in the core, and in our tests against HSE06 with spin–orbit coupling, r²SCAN's mean masses were 8% off for the electrons of 12 semiconductors and 13% off for the holes of nine, which were mostly too light."}, "notes": ["A carrier's mass is the harmonic mean over directions.", "The distance to the next band is the least at one k-point, among the states within 0.1 eV of the edge.", "Real 4f levels, which are left out, can lie within the gap, and then take the place of a band edge.", "The remaining notes are on the crystal's structure and ground state.", "Er is calculated as trivalent, with its 4f electrons held in the core, so their moment and levels are left out. Its PAW file is pslibrary's, regenerated with an added f projector that was set by agreement with VASP.", "r²SCAN puts Cu's and Ag's filled d levels too high, so such a compound's gap is typically 0.6 to 1.1 eV too narrow, and can close."], "structure": {"cell": {"a": 3.788, "c": 8.332}, "sites": [["Er", "1a", 0, 0, 0], ["Y", "1b", 0.5, 0.5, 0.2711], ["Cu", "2c", 0.5, 0, 0.6368], ["O", "2c", 0.5, 0, 0.1325], ["S", "1a", 0, 0, 0.4596], ["S", "1b", 0.5, 0.5, 0.8108]], "relaxed_in": "r²SCAN", "starting_structure": "a calculated one from the Open Quantum Materials Database"}, "values": {"electron_mass_mₑ": 0.37, "electron_masses_by_direction_mₑ": {"in the ab plane": 0.31, "along c": 0.59}, "electron_density_of_states_mass_mₑ": 0.36, "effective_density_of_conduction_states_at_300_K_per_cm3": 5.5e+18, "conduction_bottom_at": "Γ", "distance_to_the_next_conduction_band_eV": 0.54, "hole_mass_mₑ": 1.2, "hole_masses_by_direction_mₑ": {"in the ab plane": 0.9, "along c": 3.8}, "hole_density_of_states_mass_mₑ": 2.8, "effective_density_of_valence_states_at_300_K_per_cm3": 1.2e+20, "valence_top_at": "Γ", "distance_to_the_next_valence_band_eV": 0.0}, "ground_state": {"method": "r²SCAN", "program": "our DFT code", "energy_above_hull_meV_per_atom": 39, "magnetic_order_without_4f_moments": "none"}, "notes_on_the_results": {"notes": ["Two bands meet at the valence top, to within 5 meV."]}, "run_times": {"this_property": ["Our DFT code, r²SCAN single point with band energies, 5 runs (8 atoms, 72 k-points): from 13 s (bands at 1 k-point) to 25 s (bands at 171 k-points) on 4 vCPUs, summing to 92 s.", "Our DFT code, r²SCAN single point with band energies, 2 runs (8 atoms, 72 k-points, bands at 320 k-points): 15 to 21 s each on 16 vCPUs (Intel Xeon).", "BoltzTraP2, band interpolation and Boltzmann transport (8 atoms, 3 bands, 433 irreducible k-points): 16 s on 4 vCPUs (AMD EPYC).", "Together these used 17 vCPU-minutes."]}}